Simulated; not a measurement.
{"step": "Al(N(CH3)2)3* → Al(N(CH3)2)2* + N(CH3)2*", "covered_by": "CH2CHCH2*, 5 in the cell, or 3.0 a nm²", "face": "NiAl(110)", "about": "Part of a network of reactions for the thermal atomic layer deposition of NiAl on itself. The slab was cut from the crystal at rev-vdW-DF2's lattice (a = 2.881 Å), and is 6.2 Å thick, with its lowest 50% of atoms held and Al and Ni outermost. In rev-vdW-DF2 it had the lowest surface energy of 8 endings of 5 low-index faces that aren't polar, each in its smallest cell, at chemical potentials midway between those of the film's equilibria with its two neighbouring solids. In rev-vdW-DF2's tests of this slab with Cl, CO and an adatom, a finer k-mesh than the energies' moved an energy of adsorption by up to 0.02 eV (1.2%), a wider cell (where the site was the same) by 0.01 eV (1.1%), and more held layers by 0.04 eV (2.9%), where the percentages are of those energies' mean size.", "method": "Plane-wave PAW DFT in our DFT code. rev-vdW-DF2 made the structures and vibrations, from starts that learned potentials proposed, and r²SCAN+rVV10, optB88-vdW and RPBE are single points on those structures. optB88-vdW is close kin to rev-vdW-DF2, so their agreement shows little. RPBE has no dispersion, so it binds large fragments too weakly, to the slab and to each other. A star marks what is adsorbed. Energies are electronic, with no zero-point energy unless they say so. PET-MAD ran with D3 dispersion. The slab is Al56Ni56, with its lowest 56 atoms held, in a cell of 1.64 nm² by 25 Å, with a dipole correction. Its k-mesh is 2×2 shifted for structures and 3×3 for energies, which are extrapolated from a Gaussian smearing of 0.2 eV. Each energy had a search for lower electronic states. rev-vdW-DF2's also tested for a magnet, and the other methods have spin only where it found one. In a bond or a structure the slab's atoms are marked (s) and the layer's (l), and z is from the slab's highest atom under the layer alone. Atoms count as bonded within 1.22 times the sum of their covalent radii plus 0.1 Å, and hollows of different stacking aren't told apart. Wavenumbers are with the slab held still, so by the reduced mass the stretch of a bond to one of its atoms is too low, by up to about half where that atom is much the lighter. The layer is held still too, so the stretch of a heavy atom's bond to one of its light atoms can be several times too low. The layer's copies are spectators, and whatever the equation names is added to them. Every structure has that same count, which stay whole on the slab but are arranged anew, and its energy is taken against the layer alone, as its own search arranged it, which needn't be the lowest way. What is added can squeeze the spectators into the rest of a small cell, which can cost more than on a wide face at this coverage. Only a metal atom that is added, bare or in a complex, may bond to spectators, and not if one of its ligands is their like. Any other bond to one counts as another species, and so as another step. Whether such a layer would form, or last at a process's temperature, isn't tested here. Each reactant and product is at its lowest found, in a cell of its own with the whole layer. But Al(N(CH3)2)3* was sought by landing the free molecule, so a lower form may lie behind a barrier. A path may pass through such a form, and the values still count from the given one.", "the_layer_alone_in_rev-vdW-DF2": {"copies_by_their_bonds": {"C to 1 Ni (×3)": 3, "C to 1 Al; C to 1 Ni (×2)": 2}}, "search": "The learned potential PET-MAD began 18 scans and 40 guesses with the bonds half made, tried tops in 64 further arrangements of the spectators, and refined the lowest. DFT tried 3 of its lowest paths, and a lower one may exist. Moves between sites, of the spectators too, are taken to be faster than the step.", "known_errors": ["Against 15 barriers of small molecules on Ru, Rh, Ir and NiAl, derived from measurements (three are those of functionals that match molecular beams, one of them RPBE), the mean absolute error was 0.41 eV (46% of the mean size) in rev-vdW-DF2, 0.50 (55%) in r²SCAN+rVV10, 0.35 (39%) in optB88-vdW and 0.16 (18%) in RPBE. On average rev-vdW-DF2 put the 7 from the gas 0.56 eV (77%) too low, the 5 splittings on the surface 0.29 eV (31%) too low and the 3 recombinations 0.28 eV (22%) too high. In rev-vdW-DF2, 29 differences between them of over 0.2 eV (0.87 on average) were 58% off, and 86% had the right sign. So rev-vdW-DF2 missed our pass mark (0.2 eV and 25%, with differences under 50% off and 85% right in sign). RPBE met it. Trends between faces are barely tested. No measured case had a halogen, a precursor or a large ligand, or was on Mo or a silicide.", "In all 26 whole reactions that were checked against tabulated enthalpies (of metal halides, carbonyls and RuO₄), all four methods put the way from the gaseous precursor to the film too far uphill, by a mean 1.6 to 1.9 eV a molecule (47% to 57% of the mean size). Their spread doesn't show this error, and how it's shared among the steps is unknown.", "That check is of clean faces. Among spectators only two values were checked, water's binding among O on Ru and CO's barrier to burning among O on Rh (with 0.44 of a layer, against the measured 0.5), and the mean absolute error was 0.18 eV (20% of the mean size) in rev-vdW-DF2, 0.33 (37%) in r²SCAN+rVV10, 0.18 (21%) in optB88-vdW and 0.27 (30%) in RPBE. These are too few for a pass.", "A lower arrangement may exist. A fragment that is no step's reactant has seldom had such a start.", "Of 161 random states and tops on covered faces, a search twice as long from another seed found one lower by over 0.1 eV for 29 (18%), by 1.12 eV at most, and only a higher one for 25. It found one for 1 of the 2 that had none.", "In 14 random cases with no spin in the narrower cells, VASP's r²SCAN+rVV10 gave the saddles' heights over their two ends within 0.008 eV of this program's on average (1.0% of their mean size), and 0.04 eV at worst."], "outcome": "The top is a saddle that was converged on DFT's forces, with a negative curvature along its mode. DFT relaxations from its two sides gave the structures before and after it. Those could stop at 0.05 eV/Å, so either may be a shelf and no true minimum.", "top_above_the_reactants_eV": {"covered": {"rev-vdW-DF2": 0.94, "r²SCAN+rVV10": 0.92, "optB88-vdW": 1.0, "RPBE": 0.95, "range": "0.08 eV, 8% of their mean size (0.08 eV without RPBE)"}, "clean": {"rev-vdW-DF2": 0.69, "r²SCAN+rVV10": 0.75, "optB88-vdW": 0.71, "RPBE": 0.64}}, "top_above_the_free_molecule_eV": {"covered": {"rev-vdW-DF2": -0.84, "r²SCAN+rVV10": -0.7, "optB88-vdW": -1.29, "RPBE": 1.08, "range": "2.37 eV, 242% of their mean size (0.59 eV without RPBE)", "signs": "differ, but only by RPBE's"}, "clean": {"rev-vdW-DF2": -1.88, "r²SCAN+rVV10": -2.01, "optB88-vdW": -1.98, "RPBE": -0.11}}, "rise_of_the_top_from_the_clean_face_eV": {"rev-vdW-DF2": 1.04, "r²SCAN+rVV10": 1.31, "optB88-vdW": 0.69, "RPBE": 1.19, "range": "0.62 eV, 59% of their mean size (0.62 eV without RPBE)", "signs": "agree"}, "entrance": "PET-MAD pressed the molecule through the layer onto the slab and lifted it off in several ways, and DFT relaxed only the highest point of the lowest one or two, with the height of its centre held and springs that keep its bonds from stretching far, which can raise it. A point whose layer then moved by over 0.8 Å is passed over, so the easiest way in may be lower. It lay 3.3 Å from the slab, and at -0.21 eV against the free molecule in rev-vdW-DF2. So no clear barrier over the gas was seen, but the potential may hide one further in. The layer moved by up to 0.7 Å in that relaxation, so a point further in may lie higher.", "rates": {"about": "By transition-state theory, at kT/h over the highest in free energy of the top and the two sides, with no tunnelling, diffusion or count of equivalent paths. Where two fragments meet, a constant is per site, and is to be multiplied by both coverages. The adsorbate's atoms vibrate harmonically on a rigid slab, with imaginary modes and those under 50 cm⁻¹ raised to that, which understates the entropy of what is loosely bound. They leave out the layer's own vibrations and the entropy of its arrangements. The products apart have no energy here, so no rise to them is counted.", "°C": [200, 300, 400], "forward": {"rev-vdW-DF2_zero_point_change_to_the_top_eV": -0.05, "rev-vdW-DF2_prefactor_over_the_top_at_300_°C_per_s": "2.5e+13", "log10_rate_constant_per_s": {"rev-vdW-DF2": [3.8, 5.5, 6.8], "r²SCAN+rVV10": [4.1, 5.8, 7.0], "optB88-vdW": [3.3, 5.1, 6.4], "RPBE": [3.7, 5.5, 6.7], "range": [0.8, 0.7, 0.6], "range_without_RPBE": [0.8, 0.7, 0.6]}}, "from_the_gas": {"about": "Of an ideal gas that is trapped at every collision, and then either leaves or takes this step, on 15 sites a nm². It assumes a free way to where the path begins, which may be a ready hole in the layer, so the real chance may be orders of magnitude lower.", "collisions_per_site_and_s_at_10_Pa": [6400.0, 5800.0, 5400.0], "log10_chance_per_collision_if_the_way_in_is_free": {"rev-vdW-DF2": [0.0, -0.1, -0.6], "r²SCAN+rVV10": [-0.1, -0.8, -1.5], "optB88-vdW": [0.0, 0.0, 0.0], "RPBE": [-18.5, -16.4, -14.8], "range": [18.5, 16.4, 14.8], "range_without_RPBE": [0.1, 0.8, 1.5]}}}, "in_rev-vdW-DF2": {"apart": {"Al(N(CH3)2)3*": "Al to 2 Al and 1 Ni; N to 1 Al (×2)"}, "along_the_path": {"before": {"eV_against_the_top_on_the_structures_mesh": -0.97, "parting_Al1–N15_Å": 2.0, "bonded": "Al to 2 Al and 1 Ni; N to 1 Al (×2)"}, "top": {"eV_against_the_top_on_the_structures_mesh": 0.0, "parting_Al1–N15_Å": 3.58, "bonded": "Al to 2 Al and 1 Ni; N to 1 Al (×2)"}, "after": {"eV_against_the_top_on_the_structures_mesh": -0.12, "parting_Al1–N15_Å": 4.04, "bonded": "Al to 2 Al and 1 Ni; N to 1 Al; N to 1 Al and 1 Ni"}}, "at_the_top": {"bonds_to_the_slab_Å": {"Al1–Ni(s)": [2.25], "Al1–Al(s)": [2.86, 3.0], "N6–Al(s)": [2.09], "N15–Al(s)": [1.89]}, "own_bonds_Å": {"Al1–N6": 1.94, "C2–N6": 1.47, "N6–C7": 1.48, "C11–N15": 1.45, "N15–C16": 1.45, "Al1–N24": 1.81, "C20–N24": 1.45, "N24–C25": 1.45}, "bader_charge_e": -0.33, "bader_charges_e": {"Al1": 2.05, "C2": 0.3, "N6": -1.48, "C7": 0.29, "C11": 0.34, "N15": -1.31, "C16": 0.33, "C20": 0.35, "N24": -1.4, "C25": 0.34}, "work_function_eV": {"the_layer_alone": 3.73, "with_it": 3.76}, "wavenumbers_cm-1": "43i 55 75 88 103 109 110 137 140 171 177 185 193 205 226 233 241 258 260 267 279 296 310 312 368 383 428 483 522 630 895 935 975 1023 1032 1060 1063 1070 1077 1104 1106 1122 1131 1150 1160 1208 1213 1256 1371 1374 1388 1391 1393 1397 1404 1412 1417 1419 1426 1428 1434 1436 1448 1449 1452 1466 2823 2826 2834 2853 2861 2876 2877 2882 2887 2905 2911 2921 2928 2983 2984 2998 3009 3020", "to_the_nearest_spectators_Å": ["H14–H(l) 1.86", "H8–H(l) 2.07", "H19–H(l) 2.10"], "structure_Å": "Al1 0.00 0.00 1.92; C2 2.71 0.64 2.95; H3 2.61 1.58 2.41; H4 2.45 0.79 4.02; H5 3.77 0.33 2.91; N6 1.86 -0.39 2.33; C7 2.00 -1.65 3.08; H8 3.06 -1.92 3.18; H9 1.49 -2.47 2.55; H10 1.58 -1.56 4.10; C11 0.91 3.75 2.88; H12 0.86 3.01 3.72; H13 0.91 4.75 3.35; H14 1.87 3.61 2.37; N15 -0.19 3.57 1.96; C16 -1.46 3.72 2.66; H17 -1.55 4.71 3.15; H18 -1.58 2.94 3.45; H19 -2.29 3.61 1.94; C20 -0.58 0.04 4.74; H21 0.40 0.52 4.74; H22 -1.29 0.73 5.24; H23 -0.52 -0.87 5.38; N24 -1.01 -0.28 3.39; C25 -2.32 -0.91 3.38; H26 -3.09 -0.28 3.86; H27 -2.63 -1.12 2.34; H28 -2.31 -1.88 3.93; Al(s) -0.05 -2.09 -0.23; Al(s) 2.28 -0.54 0.28; Ni(s) -0.12 0.37 -0.30; Al(s) -0.09 2.78 0.24; H(l) 3.69 3.93 2.14; H(l) 5.10 -2.11 2.94; H(l) -4.12 4.45 2.54"}}, "notes": ["In RPBE the reactant lies above the free molecule at this structure, so barriers and rates from that state mean little there."], "run_times": ["a search for a fragment's layers with the learned potential PET-MAD (240 atoms): 11,784 s on 16 vCPUs (AMD EPYC).", "anneals by molecular dynamics, and relaxations with a learned potential, and not DFT (152 atoms): 116 s on one shared H100.", "relaxations with a learned potential, and not DFT (152 atoms): 2 s on one shared H100.", "rev-vdW-DF2 relaxation of a slab in our DFT code, 5 runs (152 atoms): 201 to 487 s each on 16 vCPUs (AMD EPYC, Intel Xeon).", "rev-vdW-DF2 single point on a slab in our DFT code, with a search for lower electronic states, 3 runs (152 to 180 atoms): 48 to 955 s each on 16 vCPUs (AMD EPYC, Intel Xeon).", "a search for a fragment's poses with the learned potential PET-MAD (140 atoms): 2,565 s on 16 vCPUs (AMD EPYC).", "a search for a step's saddles with the learned potential PET-MAD, 2 runs (140 to 180 atoms): 1,501 to 2,366 s each on 16 vCPUs (AMD EPYC).", "a search for a fragment's poses among spectators with the learned potential PET-MAD (180 atoms): 2,215 s on 16 vCPUs (Intel Xeon).", "rev-vdW-DF2 search for a saddle and its ends in our DFT code, with the learned potential PET-MAD choosing the steps (180 atoms): 1,471 s on 16 vCPUs (AMD EPYC).", "r²SCAN+rVV10 single point on a slab in our DFT code, with a search for lower electronic states, 2 runs (152 to 180 atoms): 257 to 517 s each on 16 vCPUs (AMD EPYC, Intel Xeon).", "optB88-vdW single point on a slab in our DFT code, with a search for lower electronic states, 2 runs (152 to 180 atoms): 95 to 307 s each on 16 vCPUs (AMD EPYC, Intel Xeon).", "RPBE single point on a slab in our DFT code, with a search for lower electronic states, 2 runs (152 to 180 atoms): 55 to 100 s each on 16 vCPUs (AMD EPYC, Intel Xeon).", "rev-vdW-DF2 force constants of an adsorbate by finite differences in our DFT code, 5 runs (180 atoms): 927 to 1,369 s each on 16 vCPUs (AMD EPYC, Intel Xeon)."]}